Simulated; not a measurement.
{"material": "monolayer MoSSe (Se side down) on Re(10-10)", "family": "contacts to monolayer semiconductors", "design": {"channel": "Se-down-MoSSe", "contact": "Re", "face": "(10-10)"}, "system": "monolayer MoSSe (Se side down) on Re(10-10)", "channel": "MoSSe (Se side down)", "contact": "Re", "contact_structure": "hcp", "contact_face": "(10-10)", "method": "One unstrained sheet on a slab of the contact, relaxed in r²SCAN+rVV10 by our DFT code, with 0.1 eV of Gaussian smearing, from a structure that the learned potential PET-MAD had chosen and relaxed. The free sheet's HSE06 band edges, with spin–orbit shifts from r²SCAN in VASP, are placed by the electrostatic potential at the sheet's innermost atoms. The values are the cells' weighted mean.", "check_against_measurements": {"summary": "Against published spectra of 18 monolayers on clean conductors (such as those of Bruix et al.), hole barriers were 0.20 eV off (root mean square, and 0.64 at worst), and the change from one channel to another 0.13 eV off, while three monolayer transistors' electron barriers (Xing et al. and Liu et al.) were 0.16 to 0.63 eV under the calculated ones. The change from one contact to another is much less sure: in those spectra it was 0.23 eV off, no better than predicting no change (0.20), and in devices, mostly of thicker flakes that were calculated as one sheet, it was 0.34 eV off against 0.42, a gain that rests on one laboratory's series, with only 5 of 14 large calculated changes measured at half their size or more. One more measured contact gave no result, as its relaxation didn't settle. A later comparison, with one spectrum each of MoSSe, WSSe, PtTe₂, phosphorene, arsenene and PbI₂ (such as that of Sakano et al.), was worse: their hole barriers were 0.38 eV off (0.73 for phosphorene), and a change of channel 0.41 eV, against 0.73 for predicting none. Beyond those, only the dichalcogenides of Mo and W, PtSe₂, InSe and GaSe were compared. The other properties, the metallic compounds and most of the other contacts weren't.", "properties": {"electron barrier": {"bar": "missed, with an error of 0.23 eV in a change of contact in spectra, against 0.20 for predicting no change, though it met the bar in devices and, over all the spectra, for a change of channel", "least_change_taken_as_resolved": "0.45 eV"}, "hole barrier": {"bar": "missed, with an error of 0.23 eV in a change of contact in spectra, against 0.20 for predicting no change, though it met the bar in devices and, over all the spectra, for a change of channel", "least_change_taken_as_resolved": "0.45 eV"}}, "failed": {"a barrier's change between two contacts, against spectra": "an error in a change of 0.23 eV, against a bar of 0.40 and 0.20 for predicting no change, though it beat that against devices"}}, "limits": "This is an ideal, clean and static contact to an undoped sheet, unlike a metal that is evaporated straight onto one. The free sheet's edges are moved rigidly, which leaves out the contact's screening of the gap and the mixing of their states. Barriers read from transistors can be far lower. Only pure Fe, Co and Ni have spin, and no charge density wave is looked for, though a contact's free top layer can relax into one. The sheet can shift one thin slab's work function by up to about 0.3 eV.", "notes": ["its edges are moved with the potential at its middle, so once carriers enter a band that lies on one side, the barriers can be off by about 0.3 eV"], "caution": "Some of these results are doubtful; see the notes after them.", "definitions": "The electron barrier is the sheet's conduction edge less the Fermi level, and the hole barrier the Fermi level less its valence edge. The spacing is between the two facing planes of atoms. The work of separation parts the two without letting either relax.", "free_sheet": {"structure": "Janus 2H", "lattice_A": [3.237, 3.237], "ionisation_energy_eV": 5.588, "electron_affinity_eV": 3.641}, "values": {"electron_barrier_eV": 0.831, "hole_barrier_eV": 1.116, "work_function_of_slab_underside_eV": 4.796, "vacuum_level_change_on_adding_sheet_eV": 0.363, "rigid_work_of_separation_J_per_m2": 1.476, "spacing_between_outer_planes_A": 2.414}, "cells": [{"contact_thickness": "8 planes", "contact_strains": [0.0187, -0.0307], "area_A2": 72.58, "weight": 0.5, "values": {"electron_barrier_eV": 0.839, "hole_barrier_eV": 1.109, "work_function_of_slab_underside_eV": 4.804, "vacuum_level_change_on_adding_sheet_eV": 0.361, "rigid_work_of_separation_J_per_m2": 1.49, "spacing_between_outer_planes_A": 2.412}, "largest_force_eV_per_A": 0.035, "structure_from_learned_potential": {"cell_A": [[0.0, 5.606, 0.0], [-12.947, 0.0, 0.0], [0.0, 0.0, 27.507]], "symbols": ["Mo", "S", "Se", "Mo", "S", "Se", "Mo", "S", "Se", "Mo", "S", "Se", "Mo", "S", "Se", "Mo", "S", "Se", "Mo", "S", "Se", "Mo", "S", "Se", "Re", "Re", "Re", "Re", "Re", "Re", "Re", "Re", "Re", "Re", "Re", "Re", "Re", "Re", "Re", "Re", "Re", "Re", "Re", "Re", "Re", "Re", "Re", "Re", "Re", "Re", "Re", "Re", "Re", "Re", "Re", "Re", "Re", "Re", "Re", "Re", "Re", "Re", "Re", "Re", "Re", "Re", "Re", "Re", "Re", "Re", "Re", "Re"], "positions_A": [[-16.706, 3.792, 18.974], [-16.726, 5.686, 20.472], [-16.75, 5.654, 17.246], [-18.37, 6.605, 18.954], [-18.34, 8.471, 20.491], [-18.276, 8.459, 17.247], [-13.499, 3.792, 18.975], [-13.481, 5.687, 20.472], [-13.455, 5.655, 17.246], [-15.102, 6.618, 18.938], [-15.103, 8.456, 20.504], [-15.101, 8.47, 17.241], [-10.272, 3.811, 18.94], [-10.252, 5.653, 20.506], [-10.196, 5.662, 17.249], [-11.835, 6.607, 18.952], [-11.867, 8.47, 20.492], [-11.929, 8.459, 17.246], [-6.986, 3.813, 18.939], [-7.008, 5.653, 20.507], [-7.063, 5.663, 17.248], [-8.63, 6.583, 18.986], [-8.63, 8.496, 20.463], [-8.629, 8.454, 17.253], [-8.628, 2.805, 14.826], [-4.331, 2.8, 14.856], [0.019, 2.799, 14.854], [-8.628, -0.002, 14.863], [-4.288, -0.003, 14.835], [-0.022, -0.002, 14.835], [-6.47, 4.216, 14.054], [-2.156, 4.205, 14.056], [-10.786, 4.216, 14.054], [-6.472, 1.402, 14.057], [-2.155, 1.416, 14.051], [-10.784, 1.402, 14.058], [-8.631, 4.204, 12.5], [-4.316, 4.204, 12.5], [0.0, 4.204, 12.5], [-8.631, 1.402, 12.5], [-4.316, 1.402, 12.5], [0.0, 1.402, 12.5], [-6.473, 5.606, 11.706], [-2.158, 5.606, 11.706], [-10.789, 5.606, 11.706], [-6.473, 2.803, 11.706], [-2.158, 2.803, 11.706], [-10.789, 2.803, 11.706], [-8.631, 5.606, 10.064], [-4.316, 5.606, 10.064], [0.0, 5.606, 10.064], [-8.631, 2.803, 10.064], [-4.316, 2.803, 10.064], [0.0, 2.803, 10.064], [-6.473, 1.402, 9.242], [-2.158, 1.402, 9.242], [-10.789, 1.402, 9.242], [-6.473, 4.204, 9.242], [-2.158, 4.204, 9.242], [-10.789, 4.204, 9.242], [-8.631, 1.402, 7.654], [-4.316, 1.402, 7.654], [0.0, 1.402, 7.654], [-8.631, 4.204, 7.654], [-4.316, 4.204, 7.654], [0.0, 4.204, 7.654], [-6.473, 2.803, 7.0], [-2.158, 2.803, 7.0], [-10.789, 2.803, 7.0], [-6.473, 5.606, 7.0], [-2.158, 5.606, 7.0], [-10.789, 5.606, 7.0]]}, "structure_after_dft": {"cell_A": [[0.0, 5.606, 0.0], [-12.947, 0.0, 0.0], [0.0, 0.0, 27.507]], "symbols": ["Mo", "S", "Se", "Mo", "S", "Se", "Mo", "S", "Se", "Mo", "S", "Se", "Mo", "S", "Se", "Mo", "S", "Se", "Mo", "S", "Se", "Mo", "S", "Se", "Re", "Re", "Re", "Re", "Re", "Re", "Re", "Re", "Re", "Re", "Re", "Re", "Re", "Re", "Re", "Re", "Re", "Re", "Re", "Re", "Re", "Re", "Re", "Re", "Re", "Re", "Re", "Re", "Re", "Re", "Re", "Re", "Re", "Re", "Re", "Re", "Re", "Re", "Re", "Re", "Re", "Re", "Re", "Re", "Re", "Re", "Re", "Re"], "positions_A": [[-16.701, 3.793, 18.975], [-16.731, 5.684, 20.465], [-16.744, 5.665, 17.263], [-18.372, 6.603, 18.952], [-18.34, 8.472, 20.469], [-18.299, 8.47, 17.245], [-13.506, 3.793, 18.975], [-13.475, 5.684, 20.465], [-13.463, 5.665, 17.263], [-15.103, 6.629, 18.946], [-15.103, 8.466, 20.5], [-15.103, 8.468, 17.216], [-10.259, 3.821, 18.94], [-10.246, 5.662, 20.486], [-10.196, 5.665, 17.207], [-11.835, 6.604, 18.952], [-11.866, 8.472, 20.469], [-11.908, 8.47, 17.245], [-7.001, 3.821, 18.94], [-7.014, 5.662, 20.486], [-7.064, 5.665, 17.207], [-8.63, 6.589, 18.981], [-8.63, 8.492, 20.46], [-8.63, 8.465, 17.266], [-8.631, 2.802, 14.784], [-4.358, 2.798, 14.846], [0.043, 2.798, 14.846], [-8.631, -0.007, 14.883], [-4.269, -0.001, 14.803], [-0.047, -0.001, 14.803], [-6.473, 4.222, 14.04], [-2.158, 4.212, 14.045], [-10.789, 4.222, 14.04], [-6.472, 1.414, 14.045], [-2.158, 1.423, 14.032], [-10.79, 1.414, 14.045], [-8.631, 4.204, 12.486], [-4.316, 4.204, 12.486], [0.0, 4.204, 12.486], [-8.631, 1.402, 12.486], [-4.316, 1.402, 12.486], [0.0, 1.402, 12.486], [-6.473, 5.606, 11.707], [-2.158, 5.606, 11.707], [-10.789, 5.606, 11.707], [-6.473, 2.803, 11.707], [-2.158, 2.803, 11.707], [-10.789, 2.803, 11.707], [-8.631, 5.606, 10.075], [-4.316, 5.606, 10.075], [0.0, 5.606, 10.075], [-8.631, 2.803, 10.075], [-4.316, 2.803, 10.075], [0.0, 2.803, 10.075], [-6.473, 1.402, 9.297], [-2.158, 1.402, 9.297], [-10.789, 1.402, 9.297], [-6.473, 4.204, 9.297], [-2.158, 4.204, 9.297], [-10.789, 4.204, 9.297], [-8.631, 1.402, 7.697], [-4.316, 1.402, 7.697], [0.0, 1.402, 7.697], [-8.631, 4.204, 7.697], [-4.316, 4.204, 7.697], [0.0, 4.204, 7.697], [-6.473, 2.803, 7.017], [-2.158, 2.803, 7.017], [-10.789, 2.803, 7.017], [-6.473, 5.606, 7.017], [-2.158, 5.606, 7.017], [-10.789, 5.606, 7.017]]}}, {"contact_thickness": "10 planes", "contact_strains": [0.0187, -0.0307], "area_A2": 72.58, "weight": 0.5, "values": {"electron_barrier_eV": 0.823, "hole_barrier_eV": 1.124, "work_function_of_slab_underside_eV": 4.787, "vacuum_level_change_on_adding_sheet_eV": 0.364, "rigid_work_of_separation_J_per_m2": 1.462, "spacing_between_outer_planes_A": 2.416}, "largest_force_eV_per_A": 0.03, "structure_from_learned_potential": {"cell_A": [[0.0, 5.606, 0.0], [-12.947, 0.0, 0.0], [0.0, 0.0, 29.915]], "symbols": ["Mo", "S", "Se", "Mo", "S", "Se", "Mo", "S", "Se", "Mo", "S", "Se", "Mo", "S", "Se", "Mo", "S", "Se", "Mo", "S", "Se", "Mo", "S", "Se", "Re", "Re", "Re", "Re", "Re", "Re", "Re", "Re", "Re", "Re", "Re", "Re", "Re", "Re", "Re", "Re", "Re", "Re", "Re", "Re", "Re", "Re", "Re", "Re", "Re", "Re", "Re", "Re", "Re", "Re", "Re", "Re", "Re", "Re", "Re", "Re", "Re", "Re", "Re", "Re", "Re", "Re", "Re", "Re", "Re", "Re", "Re", "Re", "Re", "Re", "Re", "Re", "Re", "Re", "Re", "Re", "Re", "Re", "Re", "Re"], "positions_A": [[-16.706, 3.793, 21.382], [-16.726, 5.687, 22.88], [-16.75, 5.654, 19.653], [-18.37, 6.606, 21.362], [-18.34, 8.471, 22.9], [-18.276, 8.46, 19.655], [-13.499, 3.792, 21.383], [-13.481, 5.687, 22.88], [-13.455, 5.655, 19.653], [-15.102, 6.618, 21.346], [-15.103, 8.457, 22.912], [-15.101, 8.471, 19.65], [-10.272, 3.811, 21.348], [-10.252, 5.653, 22.914], [-10.195, 5.663, 19.657], [-11.835, 6.607, 21.36], [-11.867, 8.471, 22.9], [-11.929, 8.459, 19.654], [-6.986, 3.813, 21.347], [-7.007, 5.653, 22.915], [-7.063, 5.663, 19.656], [-8.629, 6.584, 21.395], [-8.63, 8.497, 22.871], [-8.629, 8.454, 19.66], [-8.628, 2.806, 17.233], [-4.332, 2.8, 17.263], [0.02, 2.799, 17.26], [-8.628, -0.002, 17.269], [-4.287, -0.003, 17.242], [-0.023, -0.002, 17.242], [-6.47, 4.216, 16.458], [-2.156, 4.205, 16.46], [-10.786, 4.216, 16.458], [-6.472, 1.402, 16.461], [-2.155, 1.416, 16.456], [-10.784, 1.402, 16.462], [-8.631, 4.204, 14.908], [-4.316, 4.204, 14.908], [0.0, 4.204, 14.908], [-8.631, 1.402, 14.908], [-4.316, 1.402, 14.908], [0.0, 1.402, 14.908], [-6.473, 5.606, 14.104], [-2.158, 5.606, 14.104], [-10.789, 5.606, 14.104], [-6.473, 2.803, 14.104], [-2.158, 2.803, 14.104], [-10.789, 2.803, 14.104], [-8.631, 5.606, 12.476], [-4.316, 5.606, 12.476], [0.0, 5.606, 12.476], [-8.631, 2.803, 12.476], [-4.316, 2.803, 12.476], [0.0, 2.803, 12.476], [-6.473, 1.402, 11.691], [-2.158, 1.402, 11.691], [-10.789, 1.402, 11.691], [-6.473, 4.204, 11.691], [-2.158, 4.204, 11.691], [-10.789, 4.204, 11.691], [-8.631, 1.402, 10.064], [-4.316, 1.402, 10.064], [0.0, 1.402, 10.064], [-8.631, 4.204, 10.064], [-4.316, 4.204, 10.064], [0.0, 4.204, 10.064], [-6.473, 2.803, 9.243], [-2.158, 2.803, 9.243], [-10.789, 2.803, 9.243], [-6.473, 5.606, 9.243], [-2.158, 5.606, 9.243], [-10.789, 5.606, 9.243], [-8.631, 2.803, 7.652], [-4.316, 2.803, 7.652], [0.0, 2.803, 7.652], [-8.631, 5.606, 7.652], [-4.316, 5.606, 7.652], [0.0, 5.606, 7.652], [-6.473, 4.204, 7.0], [-2.158, 4.204, 7.0], [-10.789, 4.204, 7.0], [-6.473, 1.402, 7.0], [-2.158, 1.402, 7.0], [-10.789, 1.402, 7.0]]}, "structure_after_dft": {"cell_A": [[0.0, 5.606, 0.0], [-12.947, 0.0, 0.0], [0.0, 0.0, 29.915]], "symbols": ["Mo", "S", "Se", "Mo", "S", "Se", "Mo", "S", "Se", "Mo", "S", "Se", "Mo", "S", "Se", "Mo", "S", "Se", "Mo", "S", "Se", "Mo", "S", "Se", "Re", "Re", "Re", "Re", "Re", "Re", "Re", "Re", "Re", "Re", "Re", "Re", "Re", "Re", "Re", "Re", "Re", "Re", "Re", "Re", "Re", "Re", "Re", "Re", "Re", "Re", "Re", "Re", "Re", "Re", "Re", "Re", "Re", "Re", "Re", "Re", "Re", "Re", "Re", "Re", "Re", "Re", "Re", "Re", "Re", "Re", "Re", "Re", "Re", "Re", "Re", "Re", "Re", "Re", "Re", "Re", "Re", "Re", "Re", "Re"], "positions_A": [[-16.701, 3.801, 21.375], [-16.732, 5.693, 22.864], [-16.743, 5.674, 19.66], [-18.371, 6.611, 21.35], [-18.341, 8.48, 22.867], [-18.297, 8.479, 19.642], [-13.506, 3.801, 21.375], [-13.475, 5.693, 22.864], [-13.464, 5.674, 19.66], [-15.103, 6.635, 21.346], [-15.103, 8.473, 22.899], [-15.103, 8.477, 19.62], [-10.26, 3.827, 21.338], [-10.246, 5.669, 22.883], [-10.196, 5.673, 19.608], [-11.836, 6.611, 21.35], [-11.866, 8.48, 22.867], [-11.91, 8.479, 19.642], [-7.001, 3.827, 21.339], [-7.014, 5.669, 22.883], [-7.064, 5.673, 19.608], [-8.63, 6.597, 21.379], [-8.63, 8.501, 22.859], [-8.63, 8.473, 19.662], [-8.631, 2.8, 17.178], [-4.353, 2.796, 17.239], [0.038, 2.796, 17.239], [-8.631, -0.009, 17.274], [-4.276, -0.004, 17.199], [-0.039, -0.004, 17.198], [-6.472, 4.226, 16.437], [-2.158, 4.214, 16.442], [-10.79, 4.226, 16.438], [-6.471, 1.416, 16.442], [-2.158, 1.428, 16.431], [-10.791, 1.416, 16.442], [-8.631, 4.204, 14.884], [-4.316, 4.204, 14.884], [0.0, 4.204, 14.884], [-8.631, 1.402, 14.884], [-4.316, 1.402, 14.884], [0.0, 1.402, 14.884], [-6.473, 5.606, 14.102], [-2.158, 5.606, 14.102], [-10.789, 5.606, 14.102], [-6.473, 2.803, 14.102], [-2.158, 2.803, 14.102], [-10.789, 2.803, 14.102], [-8.631, 5.606, 12.482], [-4.316, 5.606, 12.482], [0.0, 5.606, 12.482], [-8.631, 2.803, 12.482], [-4.316, 2.803, 12.482], [0.0, 2.803, 12.482], [-6.473, 1.402, 11.709], [-2.158, 1.402, 11.709], [-10.789, 1.402, 11.709], [-6.473, 4.204, 11.709], [-2.158, 4.204, 11.709], [-10.789, 4.204, 11.709], [-8.631, 1.402, 10.081], [-4.316, 1.402, 10.081], [0.0, 1.402, 10.081], [-8.631, 4.204, 10.081], [-4.316, 4.204, 10.081], [0.0, 4.204, 10.081], [-6.473, 2.803, 9.304], [-2.158, 2.803, 9.304], [-10.789, 2.803, 9.304], [-6.473, 5.606, 9.304], [-2.158, 5.606, 9.304], [-10.789, 5.606, 9.304], [-8.631, 2.803, 7.713], [-4.316, 2.803, 7.713], [0.0, 2.803, 7.713], [-8.631, 5.606, 7.713], [-4.316, 5.606, 7.713], [0.0, 5.606, 7.713], [-6.473, 4.204, 7.022], [-2.158, 4.204, 7.022], [-10.789, 4.204, 7.022], [-6.473, 1.402, 7.022], [-2.158, 1.402, 7.022], [-10.789, 1.402, 7.022]]}}], "notes_on_the_results": {"notes": ["the sheet is polar, so its ionisation energy and affinity are those of the side that faces the contact; on the free sheet's far side the vacuum level differs from that side's by +0.74 eV, in r²SCAN", "the sheet is chemically bound, by over 1 J/m², so mixed states may lie in its gap, and the barriers only say where the free sheet's edges would lie"]}, "run_times": ["starting structure from the learned potential PET-MAD, 2 runs (72 to 84 atoms): 26 to 48 s each on 16 vCPUs (AMD EPYC, Intel Xeon).", "r²SCAN+rVV10 relaxation in our DFT code, 2 runs (72 to 84 atoms): 1,143 to 1,235 s each on 16 vCPUs (AMD EPYC, Intel Xeon).", "r²SCAN+rVV10 single point in our DFT code, 2 runs (72 to 84 atoms): 93 to 331 s each on 60 vCPUs (AMD EPYC, Intel Xeon).", "r²SCAN+rVV10 single points on the whole and its two parts in our DFT code, 2 runs (72 to 84 atoms): 253 to 269 s each on 16 vCPUs (AMD EPYC)."]}